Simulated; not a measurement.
{"formula": "Rb3Ag2CrF9", "space_group": "P-3m1", "property": "orbital make-up of the electronic states", "method": {"name": "r²SCAN+U (U = 1 eV on Cr), with Löwdin's projections of the states", "program": "our DFT code", "known_error": "In our tests on eleven compounds of Cr to Ni, VASP's U, which acts on other orbitals than our DFT code's, gave the d states 1 to 9 points more of the valence edge, in one made the lowest empty state another band's, and moved the d states' centre up by up to 0.4 eV and the anion's p down by up to 0.6 in the five where those were compared, while another choice of orbitals often changes a share by 10 to 60% of itself."}, "notes": ["Our DFT code projects the states on free atoms' orbitals, made orthogonal by Löwdin's method, and our own script averages over energy, so counts and shares are approximate.", "A shell's centre is the mean energy of the middle 80% of its filled states, over all its element's atoms, and its marks are the means around their 10% and 90% points. Its count includes its share of the bonds, so a formally empty shell has one too.", "What a shell has below the lowest energy that is counted, as in the 2s bands of N, O and F, is left out, so its count can be short.", "Energies are from the Fermi level, and states are counted down to −12 eV, or −17 for Rb 4p. A shell may have gaps between its marks, so its centre is a mean and needn't be a level. Weight in a distant band can pull a mark far out, and the centre too.", "The U lowers the filled states of the shell that it acts on and raises the empty ones, so these figures depend on its size.", "Densities of states are of both spins, and are converged to about 5%, except beside narrow peaks and in dips. Those at the Fermi level are averaged over about 0.1 eV, so beside a steep edge they take in its tail.", "The empty d shell of Rb isn't projected on, though those of Ca, Sr and Ba are. So the other atoms' figures take in part of that weight, and can read up to about a fifth higher than they would beside one of those three.", "The rest of the states lies in shells that aren't named, such as most elements' outer s, or in no orbital, as between the atoms. Most metals' empty p shells aren't projected on, so their neighbours' counts and shares take in part of that weight.", "These states are calculated without spin–orbit coupling, which would split Rb 4p.", "The remaining notes are on the crystal's structure and ground state.", "r²SCAN+U can choose the wrong magnetic order, or give one to a crystal that really has none."], "caution": "The crystal's structure or ground state is in some doubt; see the notes after the results.", "values": {"filled_shells": {"Rb 4p": {"electrons_per_atom": 6.0, "centre_eV": -9.68, "lower_mark_eV": -9.8, "upper_mark_eV": -9.5}, "Ag 4d": {"electrons_per_atom": 9.6, "centre_eV": -2.35, "lower_mark_eV": -4.9, "upper_mark_eV": -1.0}, "Cr 3d": {"electrons_per_atom": 3.9, "centre_eV": -2.81, "lower_mark_eV": -5.8, "upper_mark_eV": -0.9}, "F 2p": {"electrons_per_atom": 5.7, "centre_eV": -4.23, "lower_mark_eV": -5.7, "upper_mark_eV": -2.5}}, "states_at_the_fermi_level_per_eV_per_atom": 0.19, "mean_states_per_eV_per_atom_in_ranges_from_the_fermi_level": {"−1.5 to 0 eV": 0.36, "−0.3 to 0 eV": 0.08, "0 to 0.3 eV": 0.22, "0 to 1.5 eV": 0.044}, "shares_at_the_fermi_level_percent": {"Ag 4d": 62, "F 2p": 35, "Cr 3d": 1, "the rest": 2}, "states_at_the_fermi_level_per_eV_per_atom_of_its_element": {"Ag 4d": 0.87, "Cr 3d": 0.037, "F 2p": 0.11}}, "structure": {"cell": {"a": 6.102, "c": 7.501}, "sites": [["Rb", "1a", 0, 0, 0], ["Rb", "2d", "1/3", "2/3", 0.3168], ["Ag", "2d", "1/3", "2/3", 0.8216], ["Cr", "1b", 0, 0, 0.5], ["F", "3e", 0.5, 0, 0], ["F", "6i", 0.149, 0.851, 0.6465]], "relaxed_in": "r²SCAN+U (U = 1 eV on Cr)", "starting_structure": "a calculated one from the Alexandria database"}, "ground_state": {"method": "r²SCAN+U", "program": "our DFT code", "energy_above_hull_meV_per_atom": 17, "magnetic_order": "ferromagnetic"}, "notes_on_the_results": {"notes": ["Within 1.5 eV of the Fermi level the density of states, per eV and atom and averaged over about 0.1 eV, is highest (1.30) at −0.95 eV. It stays above half of that from −1.08 to −0.88 eV. Within 1.5 eV of the Fermi level it is lowest (0.000) at the upper end of that range.", "The remaining notes are on the crystal's structure and ground state.", "The Cr ions lie on a symmetry axis and, by a rough count from the net moment, may have their d level partly filled. Uniform strains that split it led to no clearly lower state, but no run started from a Jahn–Teller distortion that alternates from ion to ion. So r²SCAN+U could have missed a gap that needs such a distortion, or an order of the orbitals or charges.", "The electrons with a U may settle in several states, and this is the lowest that a search found in this cell.", "The ground state's Fermi level lies about 0.2 eV below a gap of about 2.8 eV, with 1 hole between them for every 15 atoms.", "The crystal comes out as a metal with its U, which suits insulators: a U favours moments, and an order of charges or orbitals that would open a gap can be missed."]}, "run_times": {"this_property": ["Our DFT code, r²SCAN+U single point with density of states (15 atoms, 245 k-points, 1,521-point k-mesh for the density of states, spin-polarised): 86 s on 16 vCPUs (Intel Xeon)."]}}